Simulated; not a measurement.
{"series": "the step Si–H–Si → Si–Si + H on a nearby anion, in a cell of charge +1, at the O vacancy of amorphous SiO₂ in a stack of SiO₂ on Si(001), by its depth at interface 1, Si(001) under SiO₂", "what_changes": "its depth, and with it the local bonds and strain, which differ from site to site", "about": "These values are gathered from the members' own records, and the series may have further members that aren't given here. A pair of members is compared in the methods that have both. The methods disagree on it if two put it in opposite orders, each by more than any stated margin, and it's otherwise too close to tell if one is within that margin. Signs are counted likewise. A percentage is null where the mean size is within the margin. Agreement between methods doesn't show that they're right.", "quantities": [{"quantity": "the barrier from the start, in eV", "methods_and_checks": ["Plane-wave PAW DFT, with waves that fade out about a cutoff of 510 eV and end at 561, the one k-point (¼, ¼, ¼) and 0.01 eV of Gaussian smearing. A learned potential proposed each route, and r²SCAN and HSE06 each relaxed its ends and its elastic band, unless a member's note says otherwise. The other hybrids are single points on HSE06's path, and the other functionals on r²SCAN's. Each member has its own lowest route, so the partner atoms can differ, as well as what the series changes. A route has a start and an end. Each is this route's own local minimum, with the reactants or the products side by side, and their lowest form can lie well under it. Against 10 measured activation energies of H₂'s reaction with dangling bonds and of the H's loss, with zero-point terms, HSE06 was 0.35 eV off on average (16% of their size). That missed our marks, but beat predicting no change between like cases. The others' mean misses were: HISS 0.36 eV (17%), r²SCAN 0.39 eV (18%). At the Si and Ge of a channel, its barriers counted from H₂ in the gas were on average 0.33 eV too low (21%), and its energies to free an H atom 0.48 eV too high (18%). Some of the measured barriers count from H₂ dissolved in the oxide, which could move that first error by 0.1 eV (6%) either way. Those are all in Si, SiGe, SiC or SiO₂, and no other material's, passivant's or step's energy was checked."], "members": [{"member": "at a depth of -0.1 Å (O197, which was bonded to four O)", "note": "In HSE06 the path passes a well of at least 0.46 eV, so it is more than one step, and only one of its tops was climbed. In r²SCAN the path passes a well of at least 0.40 eV, so it is more than one step, and only one of its tops was climbed. In r²SCAN another route's end, with the products placed otherwise, lies 0.15 eV under this one's, so the barrier from there is that much higher.", "HSE06": 1.39, "HISS": 1.61, "r²SCAN": 1.39}, {"member": "at a depth of 0.0 Å (O189, which was bonded to four O)", "note": "In HSE06 the path passes a well of at least 1.23 eV, so it is more than one step, and only one of its tops was climbed. In r²SCAN the path passes a well of at least 0.78 eV, so it is more than one step, and only one of its tops was climbed.", "HSE06": 1.49, "HISS": 1.71, "r²SCAN": 1.5}, {"member": "at a depth of 1.3 Å (O238, which was bonded to four O)", "note": "In r²SCAN another route's end, with the products placed otherwise, lies 0.22 eV under this one's, so the barrier from there is that much higher.", "HSE06": 2.27, "HISS": 2.51, "r²SCAN": 2.28}, {"member": "at a depth of 5.9 Å (O201, which was bonded to four O)", "HSE06": 2.19, "HISS": 2.4, "r²SCAN": 2.22}], "agreement": {"margin": 0.05, "all methods": {"on_each_member's_sign": {"agree": 4, "disagree": 0}, "on_each_pair's_order": {"agree": 6, "disagree": 0}}, "HISS against HSE06": {"on_each_member's_sign": {"agree": 4, "disagree": 0}, "on_each_pair's_order": {"agree": 6, "disagree": 0}, "mean_difference": 0.222, "mean_absolute_difference_as_percent_of_the_mean_size": 12.1, "mean_absolute_difference_in_changes_between_members_as_percent_of_their_mean_size": 2.7}, "r²SCAN against HSE06": {"on_each_member's_sign": {"agree": 4, "disagree": 0}, "on_each_pair's_order": {"agree": 6, "disagree": 0}, "mean_difference": 0.0125, "mean_absolute_difference_as_percent_of_the_mean_size": 0.7, "mean_absolute_difference_in_changes_between_members_as_percent_of_their_mean_size": 2.7}}}, {"quantity": "the reverse barrier, in eV", "methods_and_checks": ["Plane-wave PAW DFT, with waves that fade out about a cutoff of 510 eV and end at 561, the one k-point (¼, ¼, ¼) and 0.01 eV of Gaussian smearing. A learned potential proposed each route, and r²SCAN and HSE06 each relaxed its ends and its elastic band, unless a member's note says otherwise. The other hybrids are single points on HSE06's path, and the other functionals on r²SCAN's. Each member has its own lowest route, so the partner atoms can differ, as well as what the series changes. A route has a start and an end. Each is this route's own local minimum, with the reactants or the products side by side, and their lowest form can lie well under it. Against 10 measured activation energies of H₂'s reaction with dangling bonds and of the H's loss, with zero-point terms, HSE06 was 0.35 eV off on average (16% of their size). That missed our marks, but beat predicting no change between like cases. The others' mean misses were: HISS 0.36 eV (17%), r²SCAN 0.39 eV (18%). At the Si and Ge of a channel, its barriers counted from H₂ in the gas were on average 0.33 eV too low (21%), and its energies to free an H atom 0.48 eV too high (18%). Some of the measured barriers count from H₂ dissolved in the oxide, which could move that first error by 0.1 eV (6%) either way. Those are all in Si, SiGe, SiC or SiO₂, and no other material's, passivant's or step's energy was checked."], "members": [{"member": "at a depth of -0.1 Å (O197, which was bonded to four O)", "note": "In HSE06 the path passes a well of at least 0.46 eV, so it is more than one step, and only one of its tops was climbed. In r²SCAN the path passes a well of at least 0.40 eV, so it is more than one step, and only one of its tops was climbed. In r²SCAN another route's end, with the products placed otherwise, lies 0.15 eV under this one's, so the barrier from there is that much higher.", "HSE06": 0.76, "HISS": 0.88, "r²SCAN": 0.63}, {"member": "at a depth of 0.0 Å (O189, which was bonded to four O)", "note": "In HSE06 the path passes a well of at least 1.23 eV, so it is more than one step, and only one of its tops was climbed. In r²SCAN the path passes a well of at least 0.78 eV, so it is more than one step, and only one of its tops was climbed.", "HSE06": 1.22, "HISS": 1.37, "r²SCAN": 1.08}, {"member": "at a depth of 1.3 Å (O238, which was bonded to four O)", "note": "In r²SCAN another route's end, with the products placed otherwise, lies 0.22 eV under this one's, so the barrier from there is that much higher.", "HSE06": 1.54, "HISS": 1.66, "r²SCAN": 1.44}, {"member": "at a depth of 5.9 Å (O201, which was bonded to four O)", "HSE06": 1.8, "HISS": 1.94, "r²SCAN": 1.69}], "agreement": {"margin": 0.05, "all methods": {"on_each_member's_sign": {"agree": 4, "disagree": 0}, "on_each_pair's_order": {"agree": 6, "disagree": 0}}, "HISS against HSE06": {"on_each_member's_sign": {"agree": 4, "disagree": 0}, "on_each_pair's_order": {"agree": 6, "disagree": 0}, "mean_difference": 0.132, "mean_absolute_difference_as_percent_of_the_mean_size": 10.0, "mean_absolute_difference_in_changes_between_members_as_percent_of_their_mean_size": 3.2}, "r²SCAN against HSE06": {"on_each_member's_sign": {"agree": 4, "disagree": 0}, "on_each_pair's_order": {"agree": 6, "disagree": 0}, "mean_difference": -0.12, "mean_absolute_difference_as_percent_of_the_mean_size": 9.0, "mean_absolute_difference_in_changes_between_members_as_percent_of_their_mean_size": 4.1}}}, {"quantity": "the reaction energy, in eV", "methods_and_checks": ["Plane-wave PAW DFT, with waves that fade out about a cutoff of 510 eV and end at 561, the one k-point (¼, ¼, ¼) and 0.01 eV of Gaussian smearing. A learned potential proposed each route, and r²SCAN and HSE06 each relaxed its ends and its elastic band, unless a member's note says otherwise. The other hybrids are single points on HSE06's path, and the other functionals on r²SCAN's. Each member has its own lowest route, so the partner atoms can differ, as well as what the series changes. A route has a start and an end. Each is this route's own local minimum, with the reactants or the products side by side, and their lowest form can lie well under it. Against 10 measured activation energies of H₂'s reaction with dangling bonds and of the H's loss, with zero-point terms, HSE06 was 0.35 eV off on average (16% of their size). That missed our marks, but beat predicting no change between like cases. The others' mean misses were: HISS 0.36 eV (17%), r²SCAN 0.39 eV (18%). At the Si and Ge of a channel, its barriers counted from H₂ in the gas were on average 0.33 eV too low (21%), and its energies to free an H atom 0.48 eV too high (18%). Some of the measured barriers count from H₂ dissolved in the oxide, which could move that first error by 0.1 eV (6%) either way. Those are all in Si, SiGe, SiC or SiO₂, and no other material's, passivant's or step's energy was checked."], "members": [{"member": "at a depth of -0.1 Å (O197, which was bonded to four O)", "note": "In HSE06 the path passes a well of at least 0.46 eV, so it is more than one step, and only one of its tops was climbed. In r²SCAN the path passes a well of at least 0.40 eV, so it is more than one step, and only one of its tops was climbed. In r²SCAN another route's end, with the products placed otherwise, lies 0.15 eV under this one's, so the barrier from there is that much higher.", "HSE06": 0.64, "HISS": 0.73, "r²SCAN": 0.76}, {"member": "at a depth of 0.0 Å (O189, which was bonded to four O)", "note": "In HSE06 the path passes a well of at least 1.23 eV, so it is more than one step, and only one of its tops was climbed. In r²SCAN the path passes a well of at least 0.78 eV, so it is more than one step, and only one of its tops was climbed.", "HSE06": 0.28, "HISS": 0.34, "r²SCAN": 0.42}, {"member": "at a depth of 1.3 Å (O238, which was bonded to four O)", "note": "In r²SCAN another route's end, with the products placed otherwise, lies 0.22 eV under this one's, so the barrier from there is that much higher.", "HSE06": 0.73, "HISS": 0.85, "r²SCAN": 0.85}, {"member": "at a depth of 5.9 Å (O201, which was bonded to four O)", "HSE06": 0.38, "HISS": 0.46, "r²SCAN": 0.53}], "agreement": {"margin": 0.05, "all methods": {"on_each_member's_sign": {"agree": 4, "disagree": 0}, "on_each_pair's_order": {"agree": 6, "disagree": 0}}, "HISS against HSE06": {"on_each_member's_sign": {"agree": 4, "disagree": 0}, "on_each_pair's_order": {"agree": 6, "disagree": 0}, "mean_difference": 0.0875, "mean_absolute_difference_as_percent_of_the_mean_size": 17.2, "mean_absolute_difference_in_changes_between_members_as_percent_of_their_mean_size": 11.8}, "r²SCAN against HSE06": {"on_each_member's_sign": {"agree": 4, "disagree": 0}, "on_each_pair's_order": {"agree": 6, "disagree": 0}, "mean_difference": 0.133, "mean_absolute_difference_as_percent_of_the_mean_size": 26.1, "mean_absolute_difference_in_changes_between_members_as_percent_of_their_mean_size": 6.8}}}]}